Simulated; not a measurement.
{"formula": "Ca4(CN2)N2", "space_group": "Pnma", "property": "dielectric response", "method": {"name": "r²SCAN perturbation theory, at 0 K", "program": "dft", "known_error": "In our tests against measurements, in r²SCAN, electronic permittivities of main-group and closed-shell compounds were typically 4% too high (65 crystals), and static ones under 20 were 4% off (85, mostly measured at room temperature)."}, "notes": ["The indices and the reflectance, at normal incidence, hold well below the gap and above the vibrations, and the polarisability is by Clausius and Mossotti's relation. A single permittivity is a mean over directions, and the single index and the reflectance follow from the mean electronic permittivity. The principal indices are listed lowest first, and the birefringence is their spread.", "Tensors have x along a and y in the plane of a and b, and a Born tensor is that of the atom at its site's listed position, with a row for each direction of the field. An element's sites are numbered in the structure's order.", "The listed frequencies are harmonic, at Γ and transverse, with each degenerate set given once. Stability away from Γ wasn't calculated.", "The remaining notes are on the crystal's structure and ground state.", "The gap in r²SCAN is typically 20 to 30% too narrow, by our tests."], "caution": "Some of these results are doubtful; see the notes after them.", "values": {"static_permittivity": 14.8, "electronic_permittivity": 4.58, "ionic_permittivity": 10.2, "refractive_index": 2.14, "principal_refractive_indices": [2.099, 2.137, 2.18], "birefringence": 0.08, "reflectance_below_the_gap": 0.132, "electronic_polarisability_Å3_per_formula_unit": 18.2, "static_permittivity_tensor": [[14.1, 0, 0], [0, 14.3, 0], [0, 0, 16.0]], "electronic_permittivity_tensor": [[4.75, 0, 0], [0, 4.41, 0], [0, 0, 4.57]], "born_charges_e": [{"site": "Ca1", "mean": 2.02, "tensor": [[2.26, 0, 0.03], [0, 1.93, 0], [0.41, 0, 1.87]]}, {"site": "Ca2", "mean": 2.01, "tensor": [[1.95, 0, -0.2], [0, 2.32, 0], [0.04, 0, 1.75]]}, {"site": "Ca3", "mean": 2.31, "tensor": [[2.28, 0, -0.12], [0, 2.47, 0], [-0.03, 0, 2.18]]}, {"site": "Ca4", "mean": 2.35, "tensor": [[2.3, 0, 0.25], [0, 2.24, 0], [-0.07, 0, 2.49]]}, {"site": "C", "mean": 1.19, "tensor": [[2.91, 0, 1.93], [0, -0.36, 0], [2.17, 0, 1.02]]}, {"site": "N1", "mean": -2.96, "tensor": [[-2.9, 0, -0.16], [0, -3.49, 0], [-0.2, 0, -2.49]]}, {"site": "N2", "mean": -1.95, "tensor": [[-2.82, 0, -0.8], [0, -0.86, 0], [-1.11, 0, -2.17]]}, {"site": "N3", "mean": -1.96, "tensor": [[-2.98, 0, -0.71], [0, -1.13, 0], [-1.04, 0, -1.77]]}, {"site": "N4", "mean": -3.01, "tensor": [[-3.01, 0, -0.45], [0, -3.12, 0], [0.19, 0, -2.89]]}], "infrared_active_frequencies_cm-1": [68, 104, 115, 128, 132, 135, 140, 151, 153, 174, 176, 180, 182, 196, 208, 211, 230, 235, 251, 274, 296, 299, 302, 320, 335, 335, 345, 356, 392, 408, 417, 471, 483, 500, 528, 651, 671, 671, 1271, 1272, 2046, 2050], "permittivity_that_each_adds": [1.41, 0.07, 0.0, 0.04, 0.74, 0.38, 0.0, 0.65, 0.12, 0.0, 0.23, 0.73, 0.18, 0.49, 0.01, 0.61, 0.17, 0.03, 0.01, 0.0, 0.05, 0.0, 0.0, 0.83, 0.01, 0.97, 0.27, 0.73, 0.75, 0.32, 0.15, 0.09, 0.01, 0.09, 0.0, 0.0, 0.01, 0.0, 0.0, 0.0, 0.03, 0.06], "other_optical_frequencies_cm-1": [62, 68, 73, 91, 94, 97, 110, 115, 118, 123, 128, 134, 144, 144, 144, 156, 158, 158, 160, 166, 172, 176, 178, 186, 187, 187, 191, 192, 198, 207, 231, 233, 234, 259, 270, 283, 299, 301, 314, 321, 335, 335, 335, 358, 393, 397, 397, 399, 430, 468, 469, 479, 492, 525, 651, 652, 652, 673, 675, 1271, 1271, 2036, 2047], "highest_polar_longitudinal_frequency_cm-1": 2087}, "measured": ["The measured highest infrared-active phonon that isn't an LO mode is 1986 cm⁻¹, by infrared absorption, on a powder in a KBr pellet (Reckeweg and DiSalvo, Zeitschrift für Naturforschung B, 2008).", "A measured frequency includes anharmonicity, which a harmonic one leaves out, and a mode that the measurement doesn't see can lie higher.", "Measured: highest zone-centre phonon 1986 cm⁻¹ (powder, IR absorption)."], "structure": {"cell": {"a": 11.414, "b": 3.555, "c": 13.841}, "sites": [["Ca", "4c", 0.1133, 0.25, 0.1718], ["Ca", "4c", 0.1403, 0.25, 0.7605], ["Ca", "4c", 0.3764, 0.25, 0.8845], ["Ca", "4c", 0.3797, 0.25, 0.46], ["C", "4c", 0.3603, 0.25, 0.0873], ["N", "4c", 0.2332, 0.25, 0.3154], ["N", "4c", 0.2672, 0.25, 0.0423], ["N", "4c", 0.4543, 0.25, 0.1318], ["N", "4c", 0.5003, 0.25, 0.6167]], "relaxed_in": "r²SCAN", "starting_structure": "a calculated one from the Materials Project"}, "ground_state": {"method": "r²SCAN", "program": "dft", "energy_above_hull_meV_per_atom": 0, "magnetic_order": "none"}, "notes_on_the_results": {"notes": ["The k-mesh may be coarse for the vibrations. It wasn't refined further, since a small error in their forces would change the static permittivity by under 4%.", "Of the 10.2 that the ions add to the mean permittivity, 1.41 comes from the vibration at 68 cm⁻¹ (kinetic energy 56% Ca and 34% N), 0.97 from that at 335 cm⁻¹ (88% N and 12% Ca) and 0.83 from that at 320 cm⁻¹ (53% N and 44% Ca). The polar vibrations' mean frequency, weighted by what each adds and taken over inverse squares, is 142 cm⁻¹.", "The lowest optical vibration's kinetic energy is 79% Ca and 17% N, and the highest one's 70% C and 30% N.", "The structure's symmetry forbids piezoelectricity."]}, "run_times": {"this_property": ["r²SCAN DFPT Γ-point phonons, permittivity and Born charges with their ground state (36 atoms, 28 k-points, further k-points of its own for the field's response): 89 s on 16 vCPUs (AMD EPYC)."]}}